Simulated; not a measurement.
{"formula": "Bi3In5S12", "space_group": "C2/m", "property": "point defect", "of": {"defect": "N on S's site", "site": ["S", "4i", 0.193, 0, 0.3482]}, "method": {"name": "HSE06 supercell at one k-point, with the atoms held where r²SCAN left them after a search in PBEsol, and corrected for its size", "program": "VASP 6.6.1, with our DFT code for the band gap and the permittivities, and pydefect 0.10.1 for the correction"}, "notes": ["The remaining notes are on the crystal's structure and ground state.", "With spin–orbit coupling a gap in r²SCAN is usually too narrow, so it needn't be nearer the real one than the gap without."], "caution": "Some of these results are doubtful; see the notes after them.", "structure": {"cell": {"a": 33.423, "b": 3.892, "c": 14.464, "beta": 90.36}, "sites": [["Bi", "4i", 0.1344, 0, 0.4855], ["Bi", "4i", 0.3228, 0, 0.7699], ["Bi", "4i", 0.447, 0, 0.2902], ["In", "2a", 0, 0, 0], ["In", "2c", 0, 0, 0.5], ["In", "4i", 0.0698, 0, 0.22], ["In", "4i", 0.2179, 0, 0.9161], ["In", "4i", 0.3264, 0, 0.2799], ["In", "4i", 0.4022, 0, 0.0059], ["S", "4i", 0.0057, 0, 0.3187], ["S", "4i", 0.0621, 0, 0.9013], ["S", "4i", 0.1144, 0, 0.6816], ["S", "4i", 0.1251, 0, 0.1028], ["S", "4i", 0.193, 0, 0.3482], ["S", "4i", 0.2217, 0, 0.7372], ["S", "4i", 0.2277, 0, 0.0902], ["S", "4i", 0.3185, 0, 0.4591], ["S", "4i", 0.3376, 0, 0.1016], ["S", "4i", 0.397, 0, 0.6897], ["S", "4i", 0.4472, 0, 0.4729], ["S", "4i", 0.4661, 0, 0.8947]], "relaxed_in": "r²SCAN", "starting_structure": "a calculated one from the Materials Project"}, "values": {"host_band_gap_eV": 2.09, "stable_charges": [3, -1], "transition_levels": [{"charges": "+3/-1", "above_valence_band_eV": 0.9, "below_conduction_band_eV": 1.18}]}, "ground_state": {"method": "r²SCAN", "program": "our DFT code", "energy_above_hull_meV_per_atom": 10, "magnetic_order": "none"}, "notes_on_the_results": {"notes": ["Charges from +3 to −1 were calculated, in a supercell of 120 atoms whose images lie 11.7 Å apart. There, at one mean-value k-point, away from Γ, VASP relaxed 22 defect structures with PBEsol, and then, with r²SCAN, the best at each charge that the defect held. A relaxation stops, often at its first step in the second functional, once it is predicted to gain under 4 meV more in the first or 8 meV in the second, and that gain is counted. One that runs out of steps may have up to 50 meV left. The size correction (after Kumagai and Oba) uses a static permittivity of 28 to 62 by axis. Of three sites it is on the one that is lowest at a charge of −1, by 0.09 and 0.49 eV in PBEsol. Its other charges were started only there, and on another site its levels may differ. Of the twelve sites that S has, only three were calculated.", "VASP then ran HSE06 on six of the defect's structures and on the perfect cell, with the atoms held. Those are the states that were stable in r²SCAN or might become so, and the hybrid hasn't tested any other charge. The valence-band top is the perfect cell's highest level, moved by r²SCAN's step from its k-point to the true top, and the gap of 2.1 eV is HSE06's by our DFT code. These values leave out spin–orbit coupling, which narrows the ground state's gap by 0.12 eV.", "As the Fermi level rises through the gap, the defect's charge goes from +3 to −1. (+3/−1) lies 0.90 eV above the valence-band top and 1.18 eV below the conduction-band bottom. It takes more than one electron at once (negative U), and there the charge +2 lies 0.32 eV higher, +1 lies 0.14 eV higher and 0 lies 0.44 eV higher.", "Counting from the valence-band top, the study from r²SCAN's energies, in the same gap, has (+3/−1) at 0.86 eV.", "At a charge of −1, it has 3 Bi at 2.21 Å, where S had 3 Bi at 2.64 to 2.80 Å, and lies 0.4 Å off the site. At a charge of +3, with two unpaired electrons and 62% of the atoms' spin on one N, it has 1 S at 1.57 Å and 1 Bi at 2.57 Å, where S had 3 Bi at 2.64 to 2.80 Å (of which 2 Bi are now 3.09 to 4.17 Å away), and lies 2.3 Å off the site.", "At a charge of +2, HSE06 leaves a force of 0.7 eV/Å, net of any in the perfect cell, on an atom of a localised state that misses being stable by 0.32 eV, so that state might gain up to some tenths of an eV by relaxing.", "Each charge's spin was chosen at a k-point that splits degenerate levels, and in PBEsol unless another came close there, so a higher one may be the true one. At a charge of +3 it has moved so far that it is really an interstitial beside a vacancy. Only the nearest neighbours are listed, so longer bonds may be left out.", "The remaining notes are on the crystal's structure and ground state.", "The ground state's band edges weren't searched for again with spin–orbit coupling, so its gap with that may be too wide.", "Spin–orbit coupling narrows the gap in r²SCAN little, if at all. In our tests on such compounds of Pb, Bi or Po, that gap was typically 20 to 30% narrower than HSE06's, which may itself be too wide."], "on_the_method": {"known_error": "Only two deep acceptors' levels were checked, which were 0.06 and 0.13 eV deeper than measured."}}, "run_times": {"this_property": ["Our DFT code, r²SCAN single point (40 atoms, 20 k-points): 7 s on 16 vCPUs (AMD EPYC).", "Our DFT code, HSE06 single point with band energies (40 atoms, 10 k-points, bands at 4 k-points): 4.7 min on 32 vCPUs (AMD EPYC).", "Our DFT code, r²SCAN single point with band energies (40 atoms, 40 k-points, bands at 4 k-points): 12 s on 16 vCPUs (AMD EPYC).", "Our DFT code, r²SCAN DFPT Γ-point phonons, permittivity and Born charges with their ground state (40 atoms, 40 k-points, further k-points of its own for the field's response): 10 min on 16 vCPUs (AMD EPYC).", "Our DFT code, r²SCAN DFPT Γ-point phonons with their ground state (40 atoms, 96 k-points): 39 min on 16 vCPUs (AMD EPYC).", "pydefect, finite-size charge corrections, 35 runs: 2 to 9 s each on 4 vCPUs, summing to 1.8 min.", "Its runs, timed or not, include those on the perfect crystal, and the semilocal search for the defect's structures."]}}